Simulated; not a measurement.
{"property": "capture of carriers at a defect's level", "host": "α-quartz SiO₂", "formula": "SiO2", "space_group": "P3_221", "defect": "Al on a site of Si next to Ga on a site of Si", "symbol": "Al_Si–Ga_Si", "level": "(-1/-2)", "series": ["Capture at the levels of Al_Si–Ga_Si in α-quartz SiO₂", "Capture at the (-1/-2) level of Al_Si in α-quartz SiO₂, alone and with a neighbouring defect", "Capture at the (-1/-2) level of Ga_Si in α-quartz SiO₂, alone and with a neighbouring defect"], "method": "Every value is calculated by DFT, and not measured, in our plane-wave PAW DFT code. Each is under its method's name: the screened hybrid HSE06; DD-r²SCAN, which is r²SCAN with a share of 1/ε∞ = 0.417 of unscreened exact exchange; the middle-range hybrid HISS; or plain r²SCAN, whose gap is too narrow. The cell has 144 sites, on r²SCAN's lattice, with one mean-value k-point and smooth cutoffs centred on 510 eV (HSE06 and HISS) and 540 eV (DD-r²SCAN and r²SCAN). Each charge's start came from a search of many sites, shapes and spins in r²SCAN and HSE06, on an earlier build. HSE06 relaxed those starts. To find two states that a downhill path joins, one charge's structure is then given the other charge and relaxed. Each method relaxed both states at those spins, and followed each along the line through the minima, with closed shells kept unpolarised. Lower electronic states were searched for at both minima's structures, and not at the other points. The points take a looser SCF tolerance than the default, which moved a test's energy by under 0.2 meV. Where the carrier leaves its orbital on the defect, the difference of the two curves is extended as a straight line. Levels have Kumagai and Oba's correction (Phys. Rev. B 89, 195205), and count from that method's own band edges. The ions beyond the cell are added, as a second vibration that a point charge displaces, to the relaxation energies, Huang–Rhys factors, light, barriers and cross-sections. Cross-sections follow Alkauskas, Yan and Van de Walle (Phys. Rev. B 90, 075202), on each method's anharmonic curves. All take HSE06's electron–phonon coupling with the bands within 26 meV of the edge, uncorrected for the cell's charge, and a point charge's Sommerfeld factor at HSE06's harmonic mean mass. That analysis is by our own code. There is no spin–orbit coupling, dispersion term, vibrational entropy or narrowing of the gap by vibrations.", "lab_check": {"result": "This kind missed most of the marks that were set before it was compared with measurements. Only its levels passed. The figures are HSE06's, mostly for Si, Ge and GaN, and no gate oxide or silicon nitride was checked.", "levels": "Passed in HSE06 and DD-r²SCAN, and missed in the other two. 55 of 57 were found, and missed by 0.13 eV on average (10% of the gap), and by up to 0.67. DD-r²SCAN's missed by 0.13, HISS's by 0.18 and r²SCAN's by 0.28. Differences within a host missed by 0.14 eV, which is 90% of their mean size, though those over 0.2 eV had the right sign in 93% of pairs. The only three in oxides (Ga₂O₃ and ZnO) were all about 0.4 eV too shallow (34 to 71% of their depth). HSE06's gaps of GaN and AlN are 8% too narrow, and the other hybrids' 5 to 16% too wide. Oxides' gaps may be further off.", "relaxation_energies": "Missed. 20 were too large by 0.17 eV on average (53% of the measured mean), as an offset and not a factor, and the other hybrids' were larger still. In GaN about 0.07 eV of that comes from how the measured ones are defined. Changes within a host were good to 28%, and those over 0.1 eV had the right sign in 96% of pairs. Ten phonon energies were 37% too low, largely as they leave out the ions beyond the cell.", "light": "Missed. All 16 energies were too low, by 0.45 eV on average (17%; DD-r²SCAN's missed by 12% and HISS's by 11%) and by up to 1.3 in ZnO, though changes over 0.2 eV within a host all had the right sign. Ten widths in GaN were within 11% on average, but their order was unreliable.", "cross_sections": "Missed badly. 30 of 44 got a value. The 16 that release under three times their relaxation energy were off by a median factor of 10, and by up to 10⁵. The other 14 were off by a median factor of about 6,000, and by up to 10¹⁰ or more, nearly all too low, as were all 7 at attractive centres.", "barriers": "Missed. The cross-sections' own had a value for only 11, which missed by 0.02 eV on average, or as much as their size. Of the 16 classical barriers on the curves, 8 were under 0.1 eV, and the rest were 0.12 to 2.3 eV. So a high barrier or a small cross-section here doesn't show that the real capture is slow."}, "known_error": "A random sample, of 69 levels of 25 defects, was repeated in HSE06 in a cell about twice as large, at one k-point. In gaps over 2 eV the levels moved by 0.3% of the gap on average, the relaxation energies by 1.5% of their mean and the barriers by 5% of theirs. In narrower gaps those were 1.3%, 7% and 27%, the last mostly in a few cases. Cross-sections typically moved under twofold, but at worst by over 10⁵ (in Ge). By the later, fuller set of those repeats, about one in nine distances between the minima, and one in seven Huang–Rhys factors, moved by 10% or more. Searching 26 crossings in all coordinates changed their barriers by about 20% of their mean, and lowered 5 by over 0.1 eV. In a small cell, VASP's HSE06 repeated 172 sums of the two relaxation energies to 0.3% of their mean in the wider gaps, and to 0.5% in the narrower. In one more it ended in another electronic state, and was 55% higher. A barrier that rests on an extended curve is rough. Searching 61 defects again, with three times the random moves, found a lower state at 7 of their 183 stable charges (4%).", "definitions": "Q is the mass-weighted distance along the straight line from the higher charge's minimum (x = 0) to the lower's (x = 1). A charge's relaxation energy is its energy at the other's structure above its own minimum. Its phonon energy is from the cell's curvature along Q about that minimum, and its Huang–Rhys factor counts the phonons in its relaxation. A barrier on the curves is the least classical energy at which the two states meet, with the carrier at its band's edge. Tunnelling or a crossing off the line can make a real activation energy far lower, and a repulsive centre's field adds to it. Marcus's is (released − λ)²/4λ, for the mean relaxation energy λ, where the two are within twofold. A capture is inverted if it releases more than the final charge's relaxation energy. Light's energies are vertical ones, between the level and that band's edge. They're given where they lie in the gap and both charges keep the carrier on the defect, and don't show that it glows. A width is at half height, for a Gaussian. It takes one vibration along the line for all those in the cell, and so is narrower than they would give wherever soft and stiff ones both take part. A cross-section is for direct capture by many phonons alone, into one final structure, and is the coefficient over √(3kT/m), with the density-of-states mass. It leaves out capture through excited or hydrogen-like states, other vibrations, Auger capture and light, so a real one can be far larger. The carrier is taken to be in its band, though many oxides trap holes by themselves. A host's atom between the sites, with an empty site beside it, has sometimes just swung aside by about 1 Å, with its bonds whole. A small v is a vacancy.", "notes_with_values_in_HSE06_unless_they_name_another_method": ["Some of these results are doubtful; see the notes after them."], "band_gap_eV": {"HSE06": 7.82, "DD-r²SCAN": 10.58, "HISS": 8.97, "r²SCAN": 6.61}, "level_above_valence_band_eV": {"HSE06": 3.38, "DD-r²SCAN": 5.31, "HISS": 4.12, "r²SCAN": 2.52}, "distance_between_the_minima_u½Å": {"HSE06": 2.73, "DD-r²SCAN": 2.78, "HISS": 2.79, "r²SCAN": 2.6}, "longest_move_of_an_atom_Å": {"HSE06": 0.2, "DD-r²SCAN": 0.21, "HISS": 0.21, "r²SCAN": 0.19}, "part_of_each_relaxation_energy_from_ions_beyond_the_cell_eV": 0.33, "states": [{"charge": -1, "net_spin_μB": 1, "structure_in_HSE06": "One Al lies on a 4-fold site of Si, with 4 O at 1.70 to 1.83 Å. One Ga lies on a 4-fold site of Si, with 4 O at 1.78 to 1.90 Å. Those two atoms are 3.38 Å apart.", "relaxation_energy_eV": {"HSE06": 1.24, "DD-r²SCAN": 1.47, "HISS": 1.44, "r²SCAN": 0.92}, "phonon_energy_meV": {"HSE06": 31, "DD-r²SCAN": 33, "HISS": 33, "r²SCAN": 29}, "Huang_Rhys_factor": {"HSE06": 31.0, "DD-r²SCAN": 37.0, "HISS": 36.0, "r²SCAN": 23.0}}, {"charge": -2, "net_spin_μB": 0, "structure_in_HSE06": "One Al lies on a 4-fold site of Si, with 4 O at 1.70 to 1.75 Å. One Ga lies on a 4-fold site of Si, with 4 O at 1.76 to 1.83 Å. Those two atoms are 3.08 Å apart.", "relaxation_energy_eV": {"HSE06": 1.46, "DD-r²SCAN": 1.59, "HISS": 1.58, "r²SCAN": 1.26}, "phonon_energy_meV": {"HSE06": 38, "DD-r²SCAN": 39, "HISS": 39, "r²SCAN": 35}, "Huang_Rhys_factor": {"HSE06": 33.0, "DD-r²SCAN": 35.0, "HISS": 35.0, "r²SCAN": 29.0}}], "electron_capture": {"reaction": "Al_Si–Ga_Si(-1) + e⁻ → Al_Si–Ga_Si(-2)", "centre": "repulsive", "energy_released_eV": {"HSE06": 4.45, "DD-r²SCAN": 5.28, "HISS": 4.85, "r²SCAN": 4.09}, "Marcus's_barrier_eV": {"HSE06": 1.77, "DD-r²SCAN": 2.29, "HISS": 1.86, "r²SCAN": 2.07}, "emitted_light_eV": {"HSE06": 2.98, "DD-r²SCAN": 3.68, "HISS": 3.28, "r²SCAN": 2.83}, "its_width_at_0_K_eV": {"HSE06": 0.67, "DD-r²SCAN": 0.69, "HISS": 0.69, "r²SCAN": 0.64}, "absorbed_light_that_frees_the_carrier_eV": {"HSE06": 5.68, "DD-r²SCAN": 6.75, "HISS": 6.29, "r²SCAN": 5.01}, "doubts_on_the_cross_section": "In HSE06 the capture releases over three times its relaxation energy, where one vibration gives far too little, and other routes usually take over. A point charge overstates the repulsion of so heavy or weakly screened a carrier.", "direct_multiphonon_cross_section_at_300_K_cm²": {"HSE06": "under 1e-24", "DD-r²SCAN": "under 1e-24", "HISS": "under 1e-24", "r²SCAN": "under 1e-24"}, "in_HSE06": {"coupling_eV_per_u½Å": 0.013, "coupling_taken_at": "Al_Si–Ga_Si(-2)", "Sommerfeld_factor_at_300_K": 3.5e-05}}, "hole_capture": {"reaction": "Al_Si–Ga_Si(-2) + h⁺ → Al_Si–Ga_Si(-1)", "centre": "attractive", "energy_released_eV": {"HSE06": 3.38, "DD-r²SCAN": 5.31, "HISS": 4.12, "r²SCAN": 2.52}, "barrier_rests_on_an_extended_curve_in": "DD-r²SCAN and HISS", "barrier_on_the_curves_eV": {"HSE06": "not found, as the level stops moving", "DD-r²SCAN": "over 2.5", "r²SCAN": "not found, as the level stops moving"}, "Marcus's_barrier_eV": {"HSE06": 0.76, "DD-r²SCAN": 2.32, "HISS": 1.13, "r²SCAN": 0.47}, "emitted_light_eV": {"HSE06": 2.14, "DD-r²SCAN": 3.83, "HISS": 2.68, "r²SCAN": 1.6}, "its_width_at_0_K_eV": {"HSE06": 0.6, "DD-r²SCAN": 0.67, "HISS": 0.66, "r²SCAN": 0.53}, "absorbed_light_that_frees_the_carrier_eV": {"HSE06": 4.84, "DD-r²SCAN": 6.9, "HISS": 5.7, "r²SCAN": 3.78}, "doubts_on_the_cross_section": "An attractive centre often captures much faster through its hydrogen-like states.", "direct_multiphonon_cross_section_at_300_K_cm²": {"DD-r²SCAN": "under 1e-24", "HISS": 1.3e-22}, "in_HSE06": {"coupling_eV_per_u½Å": 0.03, "coupling_taken_at": "Al_Si–Ga_Si(-1)", "Sommerfeld_factor_at_300_K": 130.0}}, "agreement_between_methods": {"the_level_lies": {"in the gap's lower half": "HSE06, HISS and r²SCAN", "in the gap's upper half": "DD-r²SCAN"}, "the_lower_barrier_on_the_curves_is": {"the electron's": "DD-r²SCAN and HISS"}, "the_electron's_capture_is": {"inverted": "HSE06, DD-r²SCAN, HISS and r²SCAN"}, "the_hole's_capture_is": {"inverted": "HSE06, DD-r²SCAN, HISS and r²SCAN"}, "range_of_λ_among_the_hybrids_as_percent_of_its_mean": 12}, "atoms_in_HSE06": {"orbital_that_takes_the_carrier": "By Löwdin's projections at x = 0.5 and one k-point, which can make like atoms differ, it has 80% on O7 (mostly p) and 6% on O3 (mostly p), and 0% on the half of the atoms that is furthest from the defect.", "bonds_and_near_distances_that_change_most_Å_from_-1_to_-2": ["O7–Ga1 1.896 → 1.756", "O7–Al1 1.826 → 1.697", "O4–Ga1 1.781 → 1.833", "O6–Ga1 1.782 → 1.828", "O2–Al1 1.703 → 1.746", "O1–Al1 1.699 → 1.740"], "columns": "atom | place at x = 0, in Å from the defect's middle | move to x = 1, in Å | moments at x = 0 and 1, in μB | Bader charges likewise", "nearest_atoms": ["Al1 | -0.47 1.30 0.97 | -0.05 -0.10 -0.11 | 0.02 0.00 | 2.58 2.58", "Ga1 | 0.47 -1.30 -0.97 | -0.12 0.16 0.03 | 0.02 0.00 | 2.05 2.04", "O1 | 1.15 1.37 1.48 | -0.05 0.01 -0.02 | 0.00 0.00 | -1.68 -1.68", "O2 | -1.03 2.71 0.20 | -0.11 0.05 0.16 | 0.02 0.00 | -1.67 -1.68", "O4 | 1.43 -0.59 -2.29 | 0.05 -0.09 -0.02 | 0.02 0.00 | -1.53 -1.55", "O5 | -0.64 -2.57 -1.52 | 0.02 0.00 0.03 | 0.00 0.00 | -1.53 -1.56", "O6 | 1.47 -1.78 0.43 | -0.01 0.03 -0.05 | 0.00 0.00 | -1.53 -1.55", "O7 | -0.69 0.07 -0.37 | -0.01 0.12 -0.13 | 0.86 0.00 | -0.83 -1.51"]}, "curves_in_HSE06": {"columns": "x | Q in u½Å | the cell's energy in eV above its own minimum, of Al_Si–Ga_Si(-1) | of Al_Si–Ga_Si(-2). Brackets mark a point that the curve leaves out, as one charge's electrons are changing their state there or before it, and a dash one that wasn't obtained.", "points": ["-1.79 | -4.89 | 2.600 | 7.154", "-1.30 | -3.55 | 1.394 | 5.110", "-0.84 | -2.29 | 0.590 | 3.434", "-0.39 | -1.07 | 0.134 | 2.085", "0.00 | 0.00 | 0.000 | 1.129", "0.25 | 0.68 | 0.056 | 0.655", "0.50 | 1.37 | 0.227 | 0.300", "0.75 | 2.05 | 0.513 | 0.077", "1.00 | 2.73 | 0.907 | 0.000", "1.34 | 3.66 | 1.569 | 0.152", "1.67 | 4.56 | (2.313) | 0.611", "2.00 | 5.48 | – | 1.409", "2.35 | 6.42 | – | 2.606"]}, "host_crystal": {"primitive_cell_Å": ["4.9192 0.0000 0.0000", "-2.4596 4.2602 0.0000", "0.0000 0.0000 5.4160"], "supercell_matrix": [[-2, 1, 0], [-2, -3, 0], [2, 1, 2]], "nearest_image_Å": 13, "means_over_directions_in_r²SCAN": {"optical_permittivity": 2.4, "static_permittivity": 4.5, "mean_longitudinal_optical_phonon_meV": 124}, "masses_of_one_band_and_valley_in_HSE06": {"electron": {"density_of_states": 0.49, "harmonic_mean": 0.49}, "hole": {"density_of_states": 4.2, "harmonic_mean": 3.0}}}, "notes_on_the_results": {"notes_with_values_in_HSE06_unless_they_name_another_method": ["In the search for starts this pair at -2 lay above its separated parts at every Fermi level, so there it isn't bound, and would last only while they can't move.", "In HSE06 and r²SCAN the level stops moving along the line before it reaches the valence band. An excited state, which an extended curve may follow, or other motions could still take it there, so this doesn't show that holes are captured slowly.", "A level that involves a strongly relaxed state can depend on the cell. "]}, "run_times": ["HSE06 relaxation and search for lower electronic states in our DFT code, 3 runs (144 atoms): 19 to 25 s each on one H100.", "HSE06 in our DFT code: both charges' relaxations, the points of both curves, and the searches for lower electronic states (144 atoms): 156 s on one H100.", "HSE06 relaxation of the perfect supercell, and band edges in the primitive cell, in our DFT code (144 atoms): 15 s on one H200.", "HSE06 electron–phonon couplings with the band edges in our DFT code (144 atoms): 121 s on one H100.", "DD-r²SCAN in our DFT code: both charges' relaxations, the points of both curves, and the searches for lower electronic states (144 atoms): 221 s on one H100.", "DD-r²SCAN relaxation of the perfect supercell, and band edges in the primitive cell, in our DFT code (144 atoms): 14 s on one H200.", "HISS in our DFT code: both charges' relaxations, the points of both curves, and the searches for lower electronic states (144 atoms): 462 s on one H100.", "HISS relaxation of the perfect supercell, and band edges in the primitive cell, in our DFT code (144 atoms): 24 s on one H200.", "r²SCAN in our DFT code: both charges' relaxations, the points of both curves, and the searches for lower electronic states (144 atoms): 514 s on 32 vCPUs (AMD EPYC 9755).", "r²SCAN relaxation of the perfect supercell, and band edges in the primitive cell, in our DFT code (144 atoms): 10 s on 32 vCPUs (AMD EPYC)."]}